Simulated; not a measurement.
{"formula": "AgInO2", "space_group": "R-3m", "property": "relaxed structure and ground state", "method": {"name": "r²SCANh", "program": "dft", "in_general": "The crystal is relaxed with density functional theory in a plane-wave PAW code, using r²SCANh, a hybrid of r²SCAN with a tenth of exact exchange, with spin. DFT starts from a learned potential's guess (PET-MAD or PET-OMat) where that lies near the starting structure, and from the starting structure too where the guess goes far. A few collinear magnetic orders are tried wherever a moment survives, and the relaxation keeps the starting symmetry unless such an order lowers it. All this is at 0 K, for perfectly ordered crystals, without zero-point energy, spin–orbit coupling, a Hubbard U or long-range dispersion forces. Here r²SCAN relaxes each crystal first and searches its magnetic orders. r²SCANh then relaxes it again on a coarser k-mesh, and its energy is corrected to the usual mesh by the change that r²SCAN shows between the two. That leaves an error of about 2 meV per atom in an insulator, and up to 20 in a metal. Where both functionals give a crystal no moments and a gap of over 0.15 eV, and r²SCAN shows that the coarser mesh displaces its structure, that is corrected in the same way."}, "structure": {"cell": {"a": 3.276, "c": 18.904}, "sites": [["Ag", "3a", 0, 0, 0], ["In", "3b", 0, 0, 0.5], ["O", "6c", 0, 0, 0.1101]], "relaxed_in": "r²SCANh", "starting_structure": "a measured one from the Crystallography Open Database", "before_relaxation": {"space_group": "R-3m", "cell": {"a": 3.277, "c": 18.878}, "sites": [["Ag", "3a", 0, 0, 0], ["In", "3b", 0, 0, 0.5], ["O", "6c", 0, 0, 0.11]]}}, "values": {"volume_Å3_per_atom": 14.64, "density_g_per_cm3": 7.22, "formation_energy_eV_per_atom": -1.243, "band_gap_eV": 1.5, "least_direct_gap_eV": 2.35, "magnetic_order": "none"}, "measured": ["Measured at an unlisted temperature: a = 3.277 Å and c = 18.878 Å (Köhler and Jansen, Journal of Solid State Chemistry, 1987; COD 1509397). The relaxed volume is 0.1% larger. In the measured cell, the relaxed fractional coordinates put every atom within 0.01 Å of its measured place."], "notes_on_the_results": {"notes": ["Relaxed AgInO₂: space group R-3m, 4 atoms in the primitive cell, 14.64 Å³ per atom, 7.22 g/cm³", "Neighbours: Ag has 2 O at 2.08 Å (180° apart). In has 6 O at 2.17 Å [InO₆ octahedron, angles 82 to 98°]. O has 1 Ag at 2.08 Å and 3 In at 2.17 Å. The shortest Ag–Ag distance is 3.28 Å, In–In 3.28 Å and Ag–In 3.67 Å.", "Formation energy: −1.243 eV per atom, from fcc Ag (space group Fm-3m), tetragonal In (space group I4/mmm) and O₂ molecules.", "Magnetism: no moments. No lower state with moments came from a search in r²SCAN, or from a start with high spins in r²SCANh.", "r²SCAN had relaxed the crystal to 14.75 Å³ per atom.", "Band gap (r²SCANh): 1.50 eV, indirect, from a point near k = (0.14, 0.43, 1) to Γ. The least direct gap is 2.35 eV, at Γ. On this structure r²SCAN's gap is 0.76 eV, and its least direct gap is 1.54 eV. Here k is in the reciprocal axes of the conventional cell."]}, "run_times": {"this_calculation": ["r²SCAN single point, 7 runs: from 3 s (4 atoms, 196 k-points, spin-polarised) to 10 s (8 atoms, 128 k-points, spin-polarised, light settings) on 4 vCPUs (AMD EPYC), summing to 32 s.", "r²SCAN relaxation (4 atoms, 432 k-points, 5 steps): 5 s on 4 vCPUs (AMD EPYC).", "r²SCANh single point, 3 runs (4 atoms): from 5 s (196 k-points) to 11 s (196 k-points, spin-polarised) on 16 vCPUs (AMD EPYC), summing to 25 s.", "r²SCANh single point, 2 runs (4 atoms, 196 k-points): 12 s and 28 s (spin-polarised) on 16 vCPUs.", "PBEsol+U single point (4 atoms, 49 k-points, spin-polarised): 3 s on 4 vCPUs (Intel Xeon).", "r²SCANh relaxation (4 atoms, 196 k-points, 5 steps): 17 s on 16 vCPUs (AMD EPYC).", "r²SCAN single point with band energies, 2 runs (4 atoms, 400 k-points): 3 s (bands at 33 k-points) and 4 s (bands at 214 k-points) on 4 vCPUs (AMD EPYC).", "r²SCANh single point with band energies (4 atoms, 256 k-points, bands at 3 k-points): 12 s on 16 vCPUs (AMD EPYC).", "Together these used 28 vCPU-minutes."]}}